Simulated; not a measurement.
{"formula": "CuSiO3", "space_group": "Pmma", "property": "phonon spectrum", "method": {"name": "harmonic phonons by finite displacements in r²SCAN+rVV10", "program": "Our DFT code for the forces and phonopy 4.13 for the interpolation, with our own scripts for the force constants and sums", "known_error": "In our tests of r²SCAN, 11 of 136 crystals with a measured structure had an imaginary mode, and in 7 crystals whose lowest mode was at 20i to 73i cm⁻¹, VASP's lay within 9 cm⁻¹ of it."}, "notes": ["The force constants are from frozen waves at 10 distinct wavevectors, on a superlattice that is at least 14 Å across.", "In its magnetic state the force constants repeat in a cell 2 times the primitive one, in which modes are counted.", "The LO–TO splitting is from Born charges and ε∞ found by perturbation theory in our DFT code with PBEsol+U, on the crystal as relaxed in PBEsol+U, with a U of 7 eV on Cu, so the longitudinal modes and the highest frequency are less sure than the rest.", "The modes are counted in a larger cell than the crystal's primitive one, and each wave holds several of the crystal's own. So Γ, the zone's boundary and a wave that doubles the cell are here the larger cell's, and no frequency counts as the crystal's value at one of those.", "A negative frequency is an imaginary one.", "Wavevectors q are in the reciprocal axes of the conventional cell.", "The remaining notes are on the crystal's structure and ground state.", "A non-collinear magnetic order, of which none was calculated, may be lower.", "Without a U, the gap in r²SCAN+rVV10 of a compound with moments on an open d shell can be several times too narrow.", "r²SCAN+rVV10 can choose the wrong magnetic order, or give one to a crystal that really has none."], "caution": "Some of these results are doubtful; see the notes after them.", "structure": {"cell": {"a": 8.578, "b": 2.833, "c": 4.613}, "sites": [["Cu", "2a", 0, 0, 0], ["Si", "2f", 0.25, 0.5, 0.4125], ["O", "2e", 0.25, 0, 0.6014], ["O", "4j", 0.0937, 0.5, 0.2165]], "relaxed_in": "r²SCAN+rVV10", "starting_structure": "a calculated one from the Materials Project"}, "values": {"has_imaginary_modes": true, "most_imaginary_frequency_cm-1": -14, "most_imaginary_at": "q = (0, 1/4, 0), in the larger cell", "highest_frequency_cm-1": 1085, "dispersion_in_the_larger_cell_cm-1": {"(ζ, 0, 0)": {"ζ = 0": [0, 0, 0, 40, 49, 101, 106, 122, 136, 142, 146, 175, 203, 204, 227, 245, 246, 255, 258, 274, 283, 314, 330, 339, 342, 364, 367, 375, 384, 386, 406, 410, 423, 424, 473, 513, 553, 555, 568, 577, 584, 594, 633, 633, 711, 719, 819, 825, 867, 868, 868, 884, 889, 924, 926, 971, 972, 986, 1076, 1085], "ζ = 1/4*": [21, 32, 36, 49, 64, 102, 105, 105, 105, 133, 172, 191, 203, 203, 220, 237, 246, 256, 261, 272, 286, 316, 327, 338, 340, 343, 366, 373, 387, 396, 407, 410, 431, 442, 465, 503, 558, 558, 567, 574, 585, 592, 633, 633, 712, 718, 820, 824, 867, 868, 870, 881, 892, 912, 941, 967, 974, 984, 1078, 1084], "ζ = 1/2": [36, 36, 72, 72, 72, 72, 103, 103, 104, 104, 201, 201, 203, 203, 217, 217, 250, 250, 269, 269, 305, 305, 322, 322, 342, 342, 369, 369, 393, 393, 408, 408, 448, 448, 476, 476, 563, 563, 567, 567, 589, 589, 633, 633, 715, 715, 822, 822, 868, 868, 875, 875, 901, 901, 956, 956, 979, 979, 1081, 1081]}, "(0, ζ, 0)": {"ζ = 0": [0, 0, 0, 40, 48, 101, 106, 122, 136, 142, 146, 175, 203, 204, 212, 245, 246, 255, 258, 274, 283, 312, 314, 330, 339, 364, 367, 375, 384, 386, 406, 410, 423, 424, 473, 513, 539, 553, 568, 584, 594, 633, 633, 643, 711, 719, 819, 825, 867, 868, 884, 889, 923, 926, 935, 971, 972, 975, 986, 1085], "ζ = 1/8*": [16, 24, 56, 89, 104, 122, 129, 136, 142, 143, 145, 196, 201, 203, 238, 241, 247, 256, 256, 279, 283, 292, 305, 335, 337, 353, 356, 366, 371, 396, 425, 433, 433, 458, 498, 508, 519, 526, 566, 597, 603, 622, 640, 644, 705, 710, 755, 760, 870, 877, 911, 925, 931, 934, 950, 956, 970, 981, 995, 1059], "ζ = 1/4": [-14, 12, 94, 95, 137, 141, 156, 158, 160, 161, 174, 180, 183, 188, 189, 195, 265, 268, 269, 273, 318, 320, 321, 323, 342, 346, 365, 367, 395, 395, 407, 407, 484, 488, 491, 494, 520, 522, 579, 579, 610, 612, 647, 648, 701, 703, 703, 704, 875, 878, 926, 930, 931, 933, 963, 966, 985, 988, 1009, 1014]}, "(0, 0, ζ)": {"ζ = 0": [0, 0, 0, 40, 48, 101, 106, 122, 136, 146, 150, 175, 203, 204, 212, 245, 246, 255, 258, 274, 283, 312, 314, 330, 364, 365, 367, 383, 386, 386, 406, 410, 423, 424, 473, 513, 539, 553, 568, 577, 584, 594, 633, 633, 711, 742, 819, 825, 867, 868, 868, 884, 889, 923, 926, 935, 972, 986, 1043, 1085], "ζ = 1/4*": [38, 39, 47, 62, 62, 101, 110, 114, 120, 135, 138, 173, 202, 203, 221, 242, 243, 244, 250, 270, 285, 313, 319, 334, 348, 356, 359, 395, 399, 399, 400, 408, 424, 438, 475, 499, 527, 553, 575, 576, 584, 592, 633, 636, 723, 746, 816, 822, 861, 869, 874, 877, 888, 925, 930, 939, 969, 975, 1052, 1063], "ζ = 1/2": [40, 52, 66, 80, 87, 91, 100, 113, 114, 118, 125, 174, 201, 203, 228, 232, 242, 243, 248, 273, 289, 309, 330, 335, 338, 343, 351, 396, 402, 404, 407, 416, 427, 450, 475, 482, 519, 551, 575, 578, 584, 589, 636, 637, 732, 750, 815, 817, 867, 868, 868, 872, 887, 929, 932, 941, 964, 968, 1046, 1056]}}, "density_of_states": {"bin_width_cm-1": 100, "percent_of_modes": [8, 13, 14, 14, 10, 9, 5, 6, 7, 11, 3], "percent_imaginary": "<0.1"}, "mean_frequency_cm-1": null, "zero_point_energy_meV_per_atom": null, "vibrational_entropy_J_per_K_mol_atoms": null, "isochoric_heat_capacity_J_per_K_mol_atoms": null}, "ground_state": {"method": "r²SCAN+rVV10", "program": "our DFT code", "energy_above_hull_meV_per_atom": 56, "magnetic_order": "antiferromagnetic"}, "notes_on_the_results": {"notes": ["There are imaginary modes at 1 of the 10 wavevectors that were calculated. The lowest calculated mode is 14i cm⁻¹ at q = (0, 1/4, 0). It has 55% of its kinetic energy on Cu and 40% on O. O moves furthest. So the crystal would probably distort at 0 K, unless zero-point motion prevents it. Heat can make such a structure stable, which harmonic phonons can't show.", "At Γ the optical modes are at 40, 48, 101, 106, 122, 136, 142, 146, 175, 203, 204, 212, 245, 246, 255, 258, 274, 283, 312, 314, 330, 339, 364, 367, 375, 384, 386, 406, 410, 423, 424, 473, 513, 539, 553, 568, 577, 584, 594, 633, 633, 711, 719, 819, 825, 867, 868 (×2), 884, 889, 923, 926, 935, 971, 972, 986 and 1085 cm⁻¹. That is without the field of a longitudinal wave, which raises no mode above the highest.", "On the zone's boundary, where a wave doubles the cell, the lowest mode at each point is 14i cm⁻¹ at q = (0, 1/4, 0), 36 cm⁻¹ at q = (1/2, 0, 0), 40 cm⁻¹ at q = (0, 0, 1/2), 50 cm⁻¹ at q = (1/2, 0, 1/2), 63 cm⁻¹ at q = (1/2, 1/4, 0), 71 cm⁻¹ at q = (0, 1/4, 1/2) and 75 cm⁻¹ at q = (1/2, 1/4, 1/2).", "The sums over the modes don't count as values, since they need every mode to be real. With every imaginary mode taken as a real one of the same size, the sums over the zone give a mean frequency of 473 cm⁻¹, a zero-point energy of 87.9 meV per atom, and at 298 K an entropy of 16.6 and a heat capacity of 16.4 J/(K·mol of atoms). The lowest gap in the spectrum runs from 648 to 700 cm⁻¹.", "The forces are those of its calculated antiferromagnetic order at 0 K.", "The dispersion's lines are in the reciprocal axes of the conventional cell, and run from Γ up to the wave that doubles the cell in which modes are counted, so each point also has the modes that are folded onto it. A point with * is interpolated, which is least sure for the lowest branches, and can make a real mode imaginary. At ζ = 0 the longitudinal modes have their shift for that direction.", "The remaining notes are on the crystal's structure and ground state.", "An estimate puts this formula's other structure higher. It rests on a stored DFT result in our DFT code's r²SCAN, shifted by a fit to the scale of our DFT code's r²SCAN+rVV10. Only the shift depends on a structure that a learned potential relaxed."]}, "run_times": {"this_property": ["Our DFT code, r²SCAN+rVV10 single point, 116 runs (spin-polarised): from 24 s (40 atoms, 64 k-points) to 4.9 min (80 atoms, 32 k-points) on 16 vCPUs, summing to 3.0 h.", "Our DFT code, PBEsol+U single point, 2 runs (40 atoms, 36 k-points, spin-polarised): 23 to 25 s each on 4 vCPUs (AMD EPYC).", "Our DFT code, PBEsol+U search for the lowest filling of the orbitals (40 atoms, 8 k-points, spin-polarised, light settings): 59 s on 4 vCPUs (AMD EPYC).", "Our DFT code, PBEsol+U relaxation, 2 runs (40 atoms, spin-polarised): 24 s (96 k-points, 2 steps) and 31 s (36 k-points, 10 steps) on 16 vCPUs (AMD EPYC).", "Our DFT code, PBEsol+U single point with band energies, 2 runs (40 atoms, 96 k-points, spin-polarised): 21 s (bands at 4 k-points) and 34 s (bands at 32 k-points) on 16 vCPUs (AMD EPYC).", "Our DFT code, PBEsol+U DFPT permittivity and Born charges with their ground state (40 atoms, 36 k-points, 144-point k-mesh for the field's response in a reduced basis, spin-polarised): 9.8 min on 16 vCPUs (AMD EPYC).", "phonopy, phonon spectrum and thermal properties from given force constants (20 atoms): 8 s on 4 vCPUs (Intel Xeon).", "phonopy, phonon density of states from given force constants (20 atoms): 2 s on 4 vCPUs (Intel Xeon).", "phonopy, phonon dispersion from given force constants (20 atoms): 2 s on 4 vCPUs (Intel Xeon).", "Together these used 51 vCPU-hours."]}}